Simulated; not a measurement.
{"formula": "Ca2Pd4AuAs3", "space_group": "P-4m2", "property": "Mössbauer parameters", "of": {"nucleus": "197Au"}, "method": {"name": "r²SCAN", "program": "dft", "known_error": "Those of linear gold(I) were 11 to 38% too small, and those of square-planar gold(III) up to 1.9 mm/s off, most of all where the measured one is near zero."}, "notes": ["Spin–orbit coupling is left out, which can move the gradients at and beside Au. In our tests it moved some heavy elements' by next to nothing, and Bi's in Bi₂Se₃ by over half."], "values": {"sites": {"Au": {"isomer_shift_mm_per_s": null, "quadrupole_splitting_mm_per_s": 0.46, "Vzz_1e21_V_per_m2": 4.37, "asymmetry": 0, "Vzz_axis": "along c"}}}, "structure": {"cell": {"a": 4.248, "c": 10.66}, "sites": [["Ca", "2g", 0, 0.5, 0.2503], ["Pd", "1a", 0, 0, 0], ["Pd", "1b", 0.5, 0.5, 0], ["Pd", "2g", 0, 0.5, 0.6487], ["Au", "1c", 0.5, 0.5, 0.5], ["As", "1d", 0, 0, 0.5], ["As", "2g", 0, 0.5, 0.871]], "relaxed_in": "r²SCAN", "starting_structure": "a calculated one from the Alexandria database"}, "ground_state": {"method": "r²SCAN", "program": "dft", "energy_above_hull_meV_per_atom": 93, "magnetic_order": "none"}, "notes_on_the_results": {"notes": ["The parameters are for atoms at rest. Velocities are for the γ ray of 77.3 keV. The splitting has the sign of eQVzz, for the ground level's tabulated quadrupole moment Q of +547 mb (Stone, IAEA, INDC(NDS)-0833, 2021).", "At Au the isomer shift comes out as +1.88 mm/s.", "By Löwdin's projections in the DFT code, Au's d orbitals hold 9.73 electrons, and dxy + dx²−y² − (dxz + dyz)/2 − dz² is 0.00, with z along the axis of Vzz. These counts move charge from anions to cations, so they compare only between sites with like neighbours, and to about 0.03 electron. A positive imbalance makes Vzz more positive, but uneven p orbitals, which aren't counted, often outweigh it.", "The isomer shift is against a source in Pt, from the density at the nucleus by a straight line that is fitted to the measured shifts of 12 sites. It misses those by nearly a fifth of their range, so the shift isn't given as a value."]}, "run_times": {"this_property": ["r²SCAN single point with electric field gradients (10 atoms, 2,000 k-points): 4.1 min on 4 vCPUs (Intel Xeon).", "r²SCAN single point with electric field gradients on a coarser k-mesh as a check (10 atoms, 968 k-points): 85 s on 4 vCPUs (Intel Xeon).", "r²SCAN single point (10 atoms, 432 k-points): 68 s on 4 vCPUs (Intel Xeon).", "Together these used 26 vCPU-minutes."]}}